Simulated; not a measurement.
{"formula": "ZrMo2O8", "space_group": "Pmn2_1", "property": "core-level shift in X-ray photoemission", "of": {"line": "O 1s", "reference": "IrO₂, in space group 136"}, "method": {"name": "r²SCAN without spin–orbit coupling, with a core electron taken out of one atom in a supercell of 44 atoms, and the valence electrons relaxed (ΔSCF). Our own script subtracts the reference crystal's result", "program": "VASP 6.6.1, with our DFT code and pydefect 0.10.1 for a charged supercell's images", "known_error": "In our tests on 16 lines of oxides with a gap, 11 shifts were 0.4 to 1.5 eV above the measured ones, by 1.1 on average, and the others, which were Ti's and those of the narrow-gap Bi₂O₂Se, were up to 0.8 below them."}, "notes": ["The hole leaves the supercell charged. The screening part includes a correction of +0.64 eV for its periodic images, with the electrons' permittivity of 3.3 to 3.6 that our DFT code gives in r²SCAN.", "Counted from the valence band's top, as the known error's measurements of such crystals are too, a shift tells as much of that top as of the atom's charge. Counted from the Fermi level, as most spectra are, the line would lie higher by up to that top's real distance from the conduction band. The top is r²SCAN's, whose error differs between kinds of state, so a small shift between two crystals with unlike tops may be the functional's.", "The sites of O are numbered as the structure lists them, and a value without a site is the mean over its atoms.", "A positive shift is a higher binding energy than the reference's. The initial-state part is from the level's depth in the ground state, and the screening part is positive where the hole is screened less well than in the reference. Satellites, vibrations and surfaces are left out.", "The level's depth is from the crystal's own cell, and the screening part from two runs of the supercell with the same settings, with the hole and without. There the hole's atom is a species of its own, and the others may have softer PAW files.", "The reference was calculated at its measured structure.", "The remaining notes are on the crystal's structure and ground state.", "A real form can lie above another if it is made at high pressure or temperature. DFT can also misrank two forms, as r²SCAN puts rutile above anatase, and hcp Co above bcc.", "In a wide-gap oxide of Ti, V, Nb, Ta, Mo or W, the gap in r²SCAN is typically 0 to 15% below the measured edge of absorption, by our tests."], "caution": "The crystal's structure or ground state is in some doubt; see the notes after the results.", "values": {"binding_energy_from_the_valence_band_top_eV": 528.01, "binding_energy_shift_eV": -1.99, "initial_state_part_eV": -3.48, "screening_part_eV": 1.49, "binding_energy_from_the_valence_band_top_by_site_eV": {"O1": 528.08, "O2": 528.0, "O3": 527.91, "O4": 528.02, "O5": 528.13, "O6": 527.92}, "binding_energy_shift_by_site_eV": {"O1": -1.92, "O2": -2.0, "O3": -2.09, "O4": -1.98, "O5": -1.87, "O6": -2.08}, "initial_state_part_by_site_eV": {"O1": -3.45, "O2": -3.43, "O3": -3.61, "O4": -3.35, "O5": -3.41, "O6": -3.58}, "screening_part_by_site_eV": {"O1": 1.53, "O2": 1.43, "O3": 1.52, "O4": 1.37, "O5": 1.54, "O6": 1.5}, "counted_from": "the valence band's top", "reference_counted_from": "the Fermi level"}, "structure": {"cell": {"a": 5.908, "b": 7.342, "c": 9.194}, "sites": [["Zr", "2a", 0, 0.2389, 0], ["Mo", "2a", 0, 0.078, 0.4012], ["Mo", "2a", 0, 0.5459, 0.676], ["O", "2a", 0, 0.1268, 0.2119], ["O", "2a", 0, 0.2756, 0.4991], ["O", "2a", 0, 0.3494, 0.7951], ["O", "2a", 0, 0.7238, 0.7929], ["O", "4b", 0.2433, 0.9453, 0.447], ["O", "4b", 0.2455, 0.4196, 0.0725]], "relaxed_in": "r²SCAN", "starting_structure": "a calculated one from the Materials Project"}, "ground_state": {"method": "r²SCAN", "program": "our DFT code", "energy_above_hull_meV_per_atom": 8, "magnetic_order": "none"}, "notes_on_the_results": {"notes": ["The remaining notes are on the crystal's structure and ground state.", "The crystal lies 8 meV per atom above another structure of this formula, a measured one (COD 1540280) in space group C2/c."]}, "run_times": {"this_property": ["Our DFT code, r²SCAN DFPT permittivity and Born charges with their ground state (22 atoms, 24 k-points, further k-points of its own for the field's response): 10 s on 16 vCPUs (AMD EPYC).", "pydefect, image-charge correction: 1 s on 4 vCPUs (AMD EPYC).", "Its runs, timed or not, include those on its reference."]}}